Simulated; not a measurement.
{"formula": "CuGeO3", "space_group": "Pmma", "property": "relaxed structure and ground state", "method": {"name": "r²SCANh", "program": "dft", "in_general": "The crystal is relaxed with density functional theory in a plane-wave PAW code, using r²SCANh, a hybrid of r²SCAN with a tenth of exact exchange, with spin. DFT starts from a learned potential's guess (PET-MAD or PET-OMat) where that lies near the starting structure, and from the starting structure too where the guess goes far. A few collinear magnetic orders are tried wherever a moment survives, and the relaxation keeps the starting symmetry unless such an order lowers it. All this is at 0 K, for perfectly ordered crystals, without zero-point energy, spin–orbit coupling, a Hubbard U or long-range dispersion forces. Here r²SCAN relaxes each crystal first and searches its magnetic orders. r²SCANh then relaxes it again on a coarser k-mesh, and its energy is corrected to the usual mesh by the change that r²SCAN shows between the two. That leaves an error of about 2 meV per atom in an insulator, and up to 20 in a metal. Where both functionals give a crystal no moments and a gap of over 0.15 eV, and r²SCAN shows that the coarser mesh displaces its structure, that is corrected in the same way."}, "structure": {"cell": {"a": 8.517, "b": 2.939, "c": 4.822}, "sites": [["Cu", "2a", 0, 0, 0], ["Ge", "2f", 0.25, 0.5, 0.4209], ["O", "2e", 0.25, 0, 0.6259], ["O", "4j", 0.0832, 0.5, 0.2134]], "relaxed_in": "r²SCANh", "starting_structure": "a measured one from the Crystallography Open Database", "before_relaxation": {"space_group": "Pmma", "cell": {"a": 8.47, "b": 2.941, "c": 4.81}, "sites": [["Cu", "2a", 0, 0, 0], ["Ge", "2f", 0.25, 0.5, 0.4257], ["O", "2e", 0.25, 0, 0.63], ["O", "4j", 0.0838, 0.5, 0.2187]]}}, "values": {"volume_Å3_per_atom": 12.07, "density_g_per_cm3": 5.07, "formation_energy_eV_per_atom": -1.415, "band_gap_eV": 3.35, "least_direct_gap_eV": 3.58, "magnetic_order": "antiferromagnetic", "net_spin_moment_μB_per_formula_unit": 0.0, "largest_atomic_spin_moment_μB": 0.74}, "measured": ["Measured at an unlisted temperature: a = 8.470 Å, b = 2.941 Å and c = 4.810 Å (Monatshefte für Chemie 98, 1352, 1967; COD 1539510). The relaxed volume is 0.7% larger. In the measured cell, the relaxed fractional coordinates put every atom within 0.03 Å of its measured place."], "notes_on_the_results": {"notes": ["Relaxed CuGeO₃: space group Pmma, 10 atoms in the primitive cell, 12.07 Å³ per atom, 5.07 g/cm³", "Neighbours: Cu has 6 O (4 at 1.93 and 2 at 2.79 Å) [CuO₄ square, angles 81 to 99°]. Ge has 4 O (2 at 1.74 and 2 at 1.77 Å) [GeO₄ tetrahedron]. O1 has 2 Ge at 1.77 Å (112° apart) and 2 Cu at 2.79 Å. O2 has 1 Ge at 1.74 Å and 2 Cu at 1.93 Å. The shortest Cu–Cu distance is 2.94 Å, Ge–Ge 2.94 Å and Cu–Ge 3.29 Å.", "The strongest bonds, judged by their lengths, form layers, and the shortest contact between those is Cu–O at 2.79 Å.", "Formation energy: −1.415 eV per atom, from fcc Cu (space group Fm-3m), Ge (space group Fd-3m) and O₂ molecules.", "Magnetism: antiferromagnetic, with no net moment. Spins are opposed in all of the Cu–Cu pairs at 2.94 Å and in all at 4.26 Å. The spins form alternating (210) layers, 2.4 Å apart. The moments within atomic spheres, whose radii are about 0.4 of each atom's shortest bond and so grow with it, are Cu ±0.74 μB. r²SCAN searched the magnetic orders from 13 collinear starts, and its best with opposed spins was then relaxed in r²SCANh, as were parallel spins. In r²SCANh it lies 12.0 meV per Cu below them. In r²SCAN itself, the best order with opposed spins lies 26 meV per Cu below parallel spins.", "r²SCAN had relaxed the crystal to 12.15 Å³ per atom.", "Band gap (r²SCANh): 3.35 eV, indirect. The least direct gap is 3.58 eV. That is in the zone of the magnetic cell, which is twice as large as the crystal's primitive cell and folds its bands. On this structure r²SCAN's gap is 1.74 eV, and its least direct gap is 1.99 eV."]}, "run_times": {"this_calculation": ["r²SCAN single point, 18 runs: from 5 s (10 atoms, 60 k-points, light settings) to 60 s (10 atoms, 324 k-points, spin-polarised) on 4 vCPUs, summing to 6.2 min.", "r²SCAN single point (20 atoms, 180 k-points, spin-polarised): 26 s on 16 vCPUs (AMD EPYC).", "r²SCAN relaxation, 4 runs (spin-polarised): from 17 s (10 atoms, 324 k-points, 2 steps) to 38 s (10 atoms, 150 k-points, 11 steps) on 16 vCPUs (AMD EPYC), summing to 1.9 min.", "r²SCANh single point, 4 runs (spin-polarised): from 32 s (10 atoms, 48 k-points) to 81 s (20 atoms, 24 k-points) on 16 vCPUs, summing to 4.2 min.", "PBEsol+U single point, 4 runs (spin-polarised): from 8 s (10 atoms, 30 k-points) to 21 s (20 atoms, 12 k-points) on 4 vCPUs (Intel Xeon), summing to 52 s.", "PBEsol+U search for the lowest filling of the orbitals, 2 runs (spin-polarised, light settings): 15 s (20 atoms, 12 k-points) and 23 s (10 atoms, 30 k-points) on 4 vCPUs (Intel Xeon).", "r²SCANh relaxation, 2 runs (spin-polarised): 2.9 min (10 atoms, 48 k-points, 6 steps) and 9.7 min (20 atoms, 24 k-points, 9 steps) on 16 vCPUs (AMD EPYC).", "r²SCAN single point with band energies, 4 runs (20 atoms, 180 k-points, spin-polarised): from 16 s (bands at 10 k-points) to 43 s (bands at 69 k-points) on 16 vCPUs, summing to 1.9 min.", "r²SCANh single point with band energies (20 atoms, 32 k-points, bands at 2 k-points, spin-polarised): 4.0 min on 16 vCPUs (Intel Xeon).", "Together these used 7.2 vCPU-hours."]}}